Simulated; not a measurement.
{"formula": "Ra2Ni(OH)6", "space_group": "P2_1/c", "property": "magnetic ground state among collinear orders", "method": {"name": "r²SCAN+U (U = 2.4 eV on Ni)", "program": "dft", "known_error": "On oxides and halides with a U in our tests, it told rightly whether a magnet has a net moment or is an antiferromagnet in 158 of 184, missed measured ordered moments by 0.3 μB on average, and gave an order to 10 of 11 that really have none."}, "notes": ["The moments are spins alone, and a site's is that within a sphere whose radius is about 0.4 of its atom's shortest bond.", "The values with spin–orbit coupling rest on a further run, with no atom moved and the spins started along c. All the others leave it out.", "Nearly all the compounds of Ra from which the hull is built are copies of like elements' compounds, so a missing competing phase is likelier than usual.", "In our tests on oxides of divalent Mn or Ni, the gap in r²SCAN with a U was mostly too narrow, by up to 1.8 eV."], "caution": "Some of these results are doubtful; see the notes after them.", "structure": {"cell": {"a": 6.498, "b": 6.098, "c": 10.183, "beta": 126.04}, "sites": [["Ra", "4e", 0.2697, 0.0211, 0.7623], ["Ni", "2a", 0, 0, 0], ["O", "4e", 0.1778, -0.0075, 0.2565], ["O", "4e", 0.2522, 0.7525, 0.0365], ["O", "4e", 0.2847, 0.2238, 0.0404], ["H", "4e", 0.243, 0.167, 0.4594], ["H", "4e", 0.2379, 0.6793, 0.9471], ["H", "4e", 0.36, 0.5257, 0.8192]], "relaxed_in": "r²SCAN+U (U = 2.4 eV on Ni)", "starting_structure": "a guess, made by putting other elements into another crystal's structure, with its cell estimated from like compounds, by learned potentials and a fit to DFT's volumes"}, "values": {"magnetic_order": "antiferromagnetic", "kind_of_order_is_decided_in_this_method": true, "net_moment_μB_per_formula_unit": 0.0, "site_moments_μB": {"Ni": [1.73, -1.73]}, "with_spin_orbit": {"sizes_of_spin_moments_μB": {"Ni": 1.73}}, "without_it_on_the_same_k_points": {"sizes_of_spin_moments_μB": {"Ni": 1.73}}, "list_of_orders": [{"order": "the ground state's order (spins opposed in all of the Ni–Ni pairs at 5.93 Å and all at 6.21 Å)", "energy_meV_per_magnetic_atom": -1.8}, {"order": "spins opposed in all of the Ni–Ni pairs at 5.93 Å and none at 6.21 Å", "energy_meV_per_magnetic_atom": -1.6}, {"order": "spins opposed in half of the Ni–Ni pairs at 5.93 Å, half at 6.21 Å and all at 6.50 Å", "energy_meV_per_magnetic_atom": -1.6}, {"order": "spins opposed in half of the Ni–Ni pairs at 5.93 Å, half at 6.21 Å and none at 6.50 Å", "energy_meV_per_magnetic_atom": -1.4}, {"order": "parallel spins", "energy_meV_per_magnetic_atom": 0}]}, "ground_state": {"method": "r²SCAN+U", "program": "dft", "energy_above_hull_meV_per_atom": 0}, "notes_on_the_results": {"notes": ["By their coarse meshes of k-points, the list's energies can be several meV off.", "Spins are opposed in all of the Ni–Ni pairs at 5.93 Å and in none at 6.10 Å. The spins form alternating (001) layers, 4.1 Å apart.", "This is the lowest state found from nine collinear starts. The list's distances and energies, per Ni, are from rougher runs with fewer k-points, on the structure relaxed from parallel spins. With the full k-points, and relaxed only where that promised a gain, this state lies 1.8 meV per Ni below parallel spins. Relaxing this order promised next to no gain, so its structure is the one to which the parallel start relaxed. The list leaves out further states, from −0.6 up."]}}